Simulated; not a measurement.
{"step": "H2O* → OH* + H*", "covered_by": "Si*, 25 in the cell, or 15.8 a nm²", "face": "PtSi(011)", "about": "Part of a network of reactions for the thermal atomic layer deposition of PtSi on itself. The slab was cut from the crystal at rev-vdW-DF2's lattice (a = 5.657, b = 3.626, c = 5.967 Å), and is 8.2 Å thick, with its lowest 50% of atoms held and Si outermost. In rev-vdW-DF2 it had the lowest surface energy of 37 endings of 9 low-index faces that aren't polar, each in its smallest cell, at chemical potentials midway between those of the film's equilibria with its two neighbouring solids. In rev-vdW-DF2's tests of this slab with Cl, CO and an adatom, a finer k-mesh than the energies' moved an energy of adsorption by up to 0.02 eV (1.4%), and more held layers by 0.11 eV (9.7%), where the percentages are of those energies' mean size.", "method": "Plane-wave PAW DFT in our DFT code. rev-vdW-DF2 made the structures and vibrations, from starts that learned potentials proposed, and r²SCAN+rVV10, optB88-vdW and RPBE are single points on those structures. optB88-vdW is close kin to rev-vdW-DF2, so their agreement shows little. RPBE has no dispersion, so it binds large fragments too weakly, to the slab and to each other. A star marks what is adsorbed. Energies are electronic, with no zero-point energy unless they say so. PET-MAD ran with D3 dispersion. The slab is Pt48Si48, with its lowest 48 atoms held, in a cell of 1.58 nm² by 25 Å, with a dipole correction. Its k-mesh is 2×2 shifted for structures and 2×2 shifted for energies, which are extrapolated from a Gaussian smearing of 0.2 eV. Each energy had a search for lower electronic states. rev-vdW-DF2's also tested for a magnet, and the other methods have spin only where it found one. In a bond or a structure the slab's atoms are marked (s) and the layer's (l), and z is from the slab's highest atom under the layer alone. Atoms count as bonded within 1.22 times the sum of their covalent radii plus 0.1 Å, and hollows of different stacking aren't told apart. Wavenumbers are with the slab held still, so by the reduced mass the stretch of a bond to one of its atoms is too low, by up to about half where that atom is much the lighter. The layer is held still too, so the stretch of a heavy atom's bond to one of its light atoms can be several times too low. The layer serves as the surface. Its atoms stay near their places in the lowest arrangement found in which all touch the slab, and none of the slab's moves by over about 1.8 Å. Each energy is taken against that layer alone. Whatever the equation names is added to the whole layer. Whether such a layer would form, or last at a process's temperature, isn't tested here. Each reactant and product is at its lowest found, in a cell of its own with the whole layer.", "the_layer_alone_in_rev-vdW-DF2": {"copies_by_their_bonds": {"Si to 1 Pt and 1 Si": 13, "Si to 1 Si": 7, "Si to 1 Pt and 2 Si": 2, "Si to 2 Pt and 1 Si": 2, "no bond to the slab": 1}, "contacts_of_bonding_length_between_copies": {"Si–Si": 39}, "it_rebuilds_the_face": "It moves atoms of the slab by up to about 0.8 Å."}, "search": "The learned potential PET-MAD began 18 scans and 40 guesses with the bonds half made, and refined the lowest. DFT tried 3 of its lowest paths, and a lower one may exist. Moves between sites are taken to be faster than the step.", "known_errors": ["Against 15 barriers of small molecules on Ru, Rh, Ir and NiAl, derived from measurements (three are those of functionals that match molecular beams, one of them RPBE), the mean absolute error was 0.41 eV (46% of the mean size) in rev-vdW-DF2, 0.50 (55%) in r²SCAN+rVV10, 0.35 (39%) in optB88-vdW and 0.16 (18%) in RPBE. On average rev-vdW-DF2 put the 7 from the gas 0.56 eV (77%) too low, the 5 splittings on the surface 0.29 eV (31%) too low and the 3 recombinations 0.28 eV (22%) too high. In rev-vdW-DF2, 29 differences between them of over 0.2 eV (0.87 on average) were 58% off, and 86% had the right sign. So rev-vdW-DF2 missed our pass mark (0.2 eV and 25%, with differences under 50% off and 85% right in sign). RPBE met it. Trends between faces are barely tested. No measured case had a halogen, a precursor or a large ligand, or was on Mo or a silicide.", "That check is of clean faces. Among spectators only two values were checked, water's binding among O on Ru and CO's barrier to burning among O on Rh (with 0.44 of a layer, against the measured 0.5), and the mean absolute error was 0.18 eV (20% of the mean size) in rev-vdW-DF2, 0.33 (37%) in r²SCAN+rVV10, 0.18 (21%) in optB88-vdW and 0.27 (30%) in RPBE. These are too few for a pass.", "A lower arrangement may exist. A fragment that is no step's reactant has seldom had such a start.", "Of 161 random states and tops on covered faces, a search twice as long from another seed found one lower by over 0.1 eV for 29 (18%), by 1.12 eV at most, and only a higher one for 25. It found one for 1 of the 2 that had none.", "In 14 random cases with no spin in the narrower cells, VASP's r²SCAN+rVV10 gave the saddles' heights over their two ends within 0.008 eV of this program's on average (1.0% of their mean size), and 0.04 eV at worst."], "outcome": "The top is a saddle that was converged on DFT's forces, with a negative curvature along its mode. DFT relaxations from its two sides gave the structures before and after it. Those could stop at 0.05 eV/Å, so either may be a shelf and no true minimum.", "top_above_the_reactants_eV": {"covered": {"rev-vdW-DF2": 0.12, "r²SCAN+rVV10": 0.06, "optB88-vdW": 0.14, "RPBE": 0.15, "range": "0.09 eV, 77% of their mean size (0.08 eV without RPBE)"}, "clean": {"rev-vdW-DF2": 0.3, "r²SCAN+rVV10": 0.31, "optB88-vdW": 0.32, "RPBE": 0.36}}, "top_above_the_free_molecule_eV": {"covered": {"rev-vdW-DF2": -0.17, "r²SCAN+rVV10": -0.24, "optB88-vdW": -0.17, "RPBE": 0.27, "range": "0.51 eV, 240% of their mean size (0.07 eV without RPBE)", "signs": "differ, but only by RPBE's"}, "clean": {"rev-vdW-DF2": -0.24, "r²SCAN+rVV10": -0.4, "optB88-vdW": -0.19, "RPBE": 0.2}}, "top_above_the_products_eV": {"covered": {"rev-vdW-DF2": 1.78, "r²SCAN+rVV10": 1.76, "optB88-vdW": 2.1, "RPBE": 1.7, "range": "0.40 eV, 22% of their mean size (0.34 eV without RPBE)"}, "clean": {"rev-vdW-DF2": 1.87, "r²SCAN+rVV10": 2.12, "optB88-vdW": 1.97, "RPBE": 2.0}}, "reaction_energy_eV": {"covered": {"rev-vdW-DF2": -1.66, "r²SCAN+rVV10": -1.7, "optB88-vdW": -1.96, "RPBE": -1.55, "range": "0.41 eV, 24% of their mean size (0.30 eV without RPBE)", "signs": "agree"}, "clean": {"rev-vdW-DF2": -1.58, "r²SCAN+rVV10": -1.81, "optB88-vdW": -1.65, "RPBE": -1.65}}, "rise_of_the_top_from_the_clean_face_eV": {"rev-vdW-DF2": 0.06, "r²SCAN+rVV10": 0.16, "optB88-vdW": 0.01, "RPBE": 0.07, "range": "0.15 eV, of values near zero (0.15 eV without RPBE)", "signs": "too near zero to tell"}, "rates": {"about": "By transition-state theory, at kT/h over the highest in free energy of the top and the two sides, with no tunnelling, diffusion or count of equivalent paths. Where two fragments meet, a constant is per site, and is to be multiplied by both coverages. The adsorbate's atoms vibrate harmonically on a rigid slab, with imaginary modes and those under 50 cm⁻¹ raised to that, which understates the entropy of what is loosely bound. They leave out the layer's own vibrations and the entropy of its arrangements.", "°C": [200, 300, 400], "forward": {"rev-vdW-DF2_zero_point_change_to_the_top_eV": -0.14, "rev-vdW-DF2_prefactor_over_the_top_at_300_°C_per_s": "2.1e+12", "log10_rate_constant_per_s": {"rev-vdW-DF2": [12.5, 12.5, 12.5], "r²SCAN+rVV10": [13.0, 13.1, 13.0], "optB88-vdW": [12.3, 12.3, 12.3], "RPBE": [12.2, 12.2, 12.3], "range": [0.8, 0.9, 0.7], "range_without_RPBE": [0.7, 0.8, 0.7]}}, "backward": {"rev-vdW-DF2_zero_point_change_to_the_top_eV": -0.04, "rev-vdW-DF2_prefactor_over_the_top_at_300_°C_per_s": "1.8e+12", "log10_rate_constant_per_s": {"rev-vdW-DF2": [-6.3, -3.0, -0.8], "r²SCAN+rVV10": [-6.2, -2.8, -0.6], "optB88-vdW": [-9.7, -5.9, -3.2], "RPBE": [-5.4, -2.4, -0.2], "range": [4.3, 3.5, 3.0], "range_without_RPBE": [3.5, 3.1, 2.6]}}, "from_the_gas": {"about": "Of an ideal gas that is trapped at every collision, and then either leaves or takes this step, on 15 sites a nm².", "collisions_per_site_and_s_at_10_Pa": [19000.0, 17000.0, 16000.0], "log10_chance_per_collision": {"rev-vdW-DF2": [-0.8, -1.1, -1.3], "r²SCAN+rVV10": [-0.4, -0.6, -0.9], "optB88-vdW": [-0.8, -1.1, -1.4], "RPBE": [-5.4, -5.0, -4.6], "range": [5.0, 4.4, 3.7], "range_without_RPBE": [0.4, 0.5, 0.5]}}}, "in_rev-vdW-DF2": {"apart": {"H2O*": "O to 1 Si", "H*": "H to 1 Si", "OH*": "O to 1 Si"}, "along_the_path": {"before": {"eV_against_the_top_on_the_structures_mesh": -0.05, "parting_O1–H2_Å": 1.03, "bonded": "O to 1 Si"}, "top": {"eV_against_the_top_on_the_structures_mesh": 0.0, "parting_O1–H2_Å": 1.19, "bonded": "O to 1 Si; H to 1 Si"}, "after": {"eV_against_the_top_on_the_structures_mesh": -1.04, "parting_O1–H2_Å": 2.55, "bonded": "O to 1 Si; H to 1 Si"}}, "at_the_top": {"bonds_to_the_slab_Å": {"O1–Si(l)": [1.85], "H2–Si(l)": [1.86]}, "own_bonds_Å": {"O1–H2": 1.19, "O1–H3": 0.98}, "bader_charge_e": -0.35, "bader_charges_e": {"O1": -1.26, "H2": 0.33, "H3": 0.58}, "work_function_eV": {"the_layer_alone": 4.58, "with_it": 4.32}, "wavenumbers_cm-1": "749i 125 321 425 521 747 976 1334 3571", "structure_Å": "O1 0.00 0.00 3.78; H2 1.13 -0.32 3.57; H3 -0.49 -0.75 4.17; Si(l) -0.59 0.52 2.10; Si(l) 2.66 -0.32 2.51"}}, "notes": ["In RPBE the reactant lies above the free molecule at this structure, so barriers and rates from that state mean little there."], "doubts": ["Some of these results are doubtful; see the notes after them."], "notes_on_the_results": {"doubts": ["H2O* moves distant atoms of the slab or the layer by up to 0.56 Å, so its energy may include a change of the face itself.", "H* moves distant atoms of the slab or the layer by up to 0.87 Å, so its energy may include a change of the face itself.", "In rev-vdW-DF2 1 of 5 starts of H* didn't stay as they were. The lowest of those moved an atom of the surface by 1.7 Å, 0.22 eV below the given state, which may be short-lived.", "OH* moves distant atoms of the slab or the layer by up to 0.87 Å, so its energy may include a change of the face itself.", "The top moves an atom of the slab or the layer by 0.84 Å, so it doesn't simply lie on the face as that was cut."]}, "run_times": ["a search for a fragment's layers with the learned potential PET-MAD (124 atoms): 2,722 s on 16 vCPUs (AMD EPYC).", "anneals by molecular dynamics, and relaxations with a learned potential, and not DFT (121 atoms): 119 s on one shared H100.", "relaxations with a learned potential, and not DFT (121 atoms): 1 s on one shared H100.", "rev-vdW-DF2 relaxation of a slab in our DFT code, 5 runs (121 atoms): 138 to 243 s each on 16 vCPUs (AMD EPYC).", "rev-vdW-DF2 single point on a slab in our DFT code, with a search for lower electronic states, 3 runs (121 to 124 atoms): 32 to 452 s each on 16 vCPUs (AMD EPYC, Intel Xeon).", "a search for a fragment's poses with the learned potential PET-MAD (124 atoms): 280 s on 16 vCPUs (AMD EPYC).", "a search for a step's saddles with the learned potential PET-MAD (124 atoms): 1,844 s on 16 vCPUs (AMD EPYC).", "rev-vdW-DF2 search for a saddle and its ends in our DFT code, with the learned potential PET-MAD choosing the steps (124 atoms): 1,407 s on 16 vCPUs (Intel Xeon).", "r²SCAN+rVV10 single point on a slab in our DFT code, with a search for lower electronic states, 2 runs (121 to 124 atoms): 257 to 311 s each on 16 vCPUs (AMD EPYC, Intel Xeon).", "optB88-vdW single point on a slab in our DFT code, with a search for lower electronic states, 2 runs (121 to 124 atoms): 61 to 64 s each on 16 vCPUs (AMD EPYC, Intel Xeon).", "RPBE single point on a slab in our DFT code, with a search for lower electronic states, 2 runs (121 to 124 atoms): 34 to 42 s each on 16 vCPUs (AMD EPYC).", "rev-vdW-DF2 force constants of an adsorbate by finite differences in our DFT code (124 atoms): 506 s on 16 vCPUs (Intel Xeon)."]}